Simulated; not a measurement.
{"formula": "CeOs4P12", "space_group": "Im-3", "property": "relaxed structure and ground state", "method": {"name": "r²SCAN+rVV10", "program": "dft", "spin_orbit_shift_from": {"band gap": "r²SCAN+rVV10+SOC", "formation energy": "r²SCAN+rVV10+SOC"}, "in_general": "The crystal is relaxed with density functional theory in a plane-wave PAW code, using r²SCAN+rVV10, with spin. That is r²SCAN, a meta-GGA functional, with the nonlocal rVV10 term for dispersion forces. DFT starts from a learned potential's guess (PET-MAD or PET-OMat) where that lies near the starting structure, and from the starting structure too where the guess goes far. A few collinear magnetic orders are tried wherever a moment survives, and the relaxation keeps the starting symmetry unless such an order lowers it. All this is at 0 K, for perfectly ordered crystals, without zero-point energy, spin–orbit coupling or a Hubbard U.", "caveats": ["The edges weren't searched for, so the gap with spin–orbit coupling may be narrower."]}, "notes": ["r²SCAN leaves the 4f electron of trivalent Ce at the Fermi level, which can make an insulator a metal. A partly filled 4f shell has several states in r²SCAN, and a calculation can end in one that is up to 0.1 eV per atom above the lowest."], "structure": {"cell": {"a": 8.074}, "sites": [["Ce", "2a", 0, 0, 0], ["Os", "8c", 0.25, 0.25, 0.25], ["P", "24g", 0, 0.1432, 0.3558]], "relaxed_in": "r²SCAN+rVV10", "starting_structure": "a calculated one from the Materials Project", "before_relaxation": {"space_group": "Im-3", "cell": {"a": 8.084}, "sites": [["Ce", "2a", 0, 0, 0], ["Os", "8c", 0.25, 0.25, 0.25], ["P", "24g", 0, 0.143, 0.3555]]}}, "values": {"volume_Å3_per_atom": 15.48, "density_g_per_cm3": 8.03, "formation_energy_eV_per_atom": -0.723, "cohesive_energy_eV_per_atom": 5.5, "band_gap_eV": 0.23, "least_direct_gap_eV": 0.28, "formation_energy_with_spin_orbit_eV_per_atom": -0.713, "band_gap_with_spin_orbit_eV": 0.16, "magnetic_order": "antiferromagnetic", "net_spin_moment_μB_per_formula_unit": 0.0, "largest_atomic_spin_moment_μB": 0.53}, "notes_on_the_results": {"notes": ["Relaxed CeOs₄P₁₂: space group Im-3, 17 atoms in the primitive cell, 15.48 Å³ per atom, 8.03 g/cm³", "Neighbours: Ce has 12 P at 3.10 Å and 8 Os at 3.50 Å. Os has 6 P at 2.36 Å and 2 Ce at 3.50 Å [OsP₆ octahedron, angles 83 to 97°]. P has 2 P at 2.31 and 2.33 Å, 2 Os at 2.36 Å and 1 Ce at 3.10 Å.", "Formation energy: −0.723 eV per atom, from fcc Ce (space group Fm-3m), hcp Os (space group P6_3/mmc) and black P (space group Cmce; measured enthalpies usually start from red P or else from white P, which lies higher).", "Magnetism: antiferromagnetic, with no net moment. Spins are opposed in all of the Ce–Ce pairs at 6.99 Å and in none at 8.07 Å. The spins form alternating (100) layers, 4.0 Å apart. The moments within atomic spheres, whose radii are about 0.4 of each atom's shortest bond and so grow with it, are Ce ±0.53 μB.", "This is the lowest state found from six collinear starts. On the structure relaxed from parallel spins, rougher runs with fewer k-points give the states these energies in meV per Ce, by the share of Ce–Ce pairs that are opposed: this order (all at 6.99 Å), −15.9; half at 6.99 Å, −7.6; no moments, 0. With each relaxed and with the full k-points, this state lies 16.3 meV per Ce below the state without moments.", "Band gap (r²SCAN+rVV10): 0.23 eV, indirect. The least direct gap is 0.28 eV. That is in the zone of the magnetic cell, which is twice as large as the crystal's primitive cell and folds its bands.", "Band gap in r²SCAN+rVV10, with spin–orbit coupling: 0.16 eV, against 0.23 eV without it. The edges weren't searched for, so the gap with it may be narrower. That change is small, as is the mean one in the direct gaps, so these bands are taken not to be inverted by it.", "Spin moments in μB with the coupling (and without it, on the same k-mesh), given without their signs, and started from the ground state's own along c: Ce 0.44 (0.53). Orbital moments aren't counted.", "In r²SCAN+rVV10 the coupling raises the formation energy by 0.010 eV per atom, to −0.713."]}, "run_times": {"this_calculation": ["r²SCAN+rVV10 single point, 9 runs (17 atoms): from 8 s (54 k-points, light settings) to 1.8 min (32 k-points, spin-polarised) on 4 vCPUs (AMD EPYC), summing to 4.5 min.", "r²SCAN+rVV10 single point, 5 runs (spin-polarised): from 15 s (34 atoms, 3×3×3 k-mesh, light settings) to 2.1 min (34 atoms, 108 k-points) on 16 vCPUs, summing to 6.3 min.", "r²SCAN+rVV10 relaxation, 5 runs: from 33 s (17 atoms, 5×5×5 k-mesh, 5 steps) to 2.2 min (17 atoms, 6×6×6 k-mesh, spin-polarised, 4 steps) on 16 vCPUs, summing to 7.0 min.", "r²SCAN+rVV10 single point with band energies, 2 runs (34 atoms, 108 k-points, spin-polarised): 61 s (bands at 32 k-points) and 1.8 min (bands at 23 k-points) on 16 vCPUs.", "r²SCAN+rVV10+SOC single point with band energies (34 atoms, 3×3×3 k-mesh, bands at 9 k-points): 14 min on 16 vCPUs (Intel Xeon).", "Together these used 8.5 vCPU-hours."]}}